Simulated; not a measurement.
{"formula": "Rh7In3", "space_group": "C2/m", "property": "orbital make-up of the electronic states", "method": {"name": "r²SCAN, with Löwdin's projections of the states", "program": "our DFT code", "known_error": "In our tests on 61 crystals, our DFT code and VASP agreed within 0.05 eV on a centre and 1 point on a share nine times in ten, but another choice of orbitals often changes a share by 10 to 60% of itself, and typically moves a centre by 0.1 eV, or by 0.3 for an early metal's d and 0.7 for a metal's p."}, "notes": ["Our DFT code projects the states on free atoms' orbitals, made orthogonal by Löwdin's method, and our own script averages over energy, so counts and shares are approximate.", "A shell's centre is the mean energy of the middle 80% of its filled states, over all its element's atoms, and its marks are the means around their 10% and 90% points. Its count includes its share of the bonds, so a formally empty shell has one too.", "Energies are from the Fermi level, and states are counted down to −12 eV, or −17 for In 5s and In 5p. A shell may have gaps between its marks, so its centre is a mean and needn't be a level. Weight in a distant band can pull a mark far out, and the centre too.", "Densities of states are of both spins, and are converged to about 5%, except beside narrow peaks and in dips. Those at the Fermi level are averaged over about 0.1 eV, so beside a steep edge they take in its tail.", "The rest of the states lies in shells that aren't named, such as most elements' outer s, or in no orbital, as between the atoms. Most metals' empty p shells aren't projected on, so their neighbours' counts and shares take in part of that weight.", "These states are calculated without spin–orbit coupling, which would split In 5p."], "structure": {"cell": {"a": 14.208, "b": 4.048, "c": 5.547, "beta": 104.85}, "sites": [["Rh", "2a", 0, 0, 0], ["Rh", "4i", 0.2026, 0, 0.6061], ["Rh", "4i", 0.4004, 0, 0.1997], ["Rh", "4i", 0.4023, 0, 0.6908], ["In", "2c", 0, 0, 0.5], ["In", "4i", 0.1937, 0, 0.1119]], "relaxed_in": "r²SCAN", "starting_structure": "a calculated one from the Open Quantum Materials Database"}, "values": {"filled_shells": {"Rh 4d": {"electrons_per_atom": 8.3, "centre_eV": -2.27, "lower_mark_eV": -4.3, "upper_mark_eV": -0.5}, "In 5s": {"electrons_per_atom": 1.0, "centre_eV": -6.57, "lower_mark_eV": -8.4, "upper_mark_eV": -2.2}, "In 5p": {"electrons_per_atom": 2.0, "centre_eV": -3.68, "lower_mark_eV": -6.4, "upper_mark_eV": -1.2}}, "states_at_the_fermi_level_per_eV_per_atom": 0.98, "mean_states_per_eV_per_atom_in_ranges_from_the_fermi_level": {"−1.5 to 0 eV": 1.55, "−0.3 to 0 eV": 1.25, "0 to 0.3 eV": 0.75, "0 to 1.5 eV": 0.56}, "shares_at_the_fermi_level_percent": {"Rh 4d": 85, "In 5p": 5, "In 5s": 4, "the rest": 6}, "states_at_the_fermi_level_per_eV_per_atom_of_its_element": {"Rh 4d": 1.19, "In 5s": 0.14, "In 5p": 0.17}}, "ground_state": {"method": "r²SCAN", "program": "our DFT code", "energy_above_hull_meV_per_atom": 92, "magnetic_order": "none"}, "notes_on_the_results": {"notes": ["Within 1.5 eV of the Fermi level the density of states, per eV and atom and averaged over about 0.1 eV, is highest (1.98) at −1.05 eV. It stays above half of that from −1.58 to −0.03 eV, which reaches beyond those 1.5 eV. Within 1.5 eV of the Fermi level it is lowest (0.29) at the upper end of that range."]}, "run_times": {"this_property": ["Our DFT code, r²SCAN single point with density of states (10 atoms, 567 k-points, 3,468-point k-mesh for the density of states): 3.2 min on 16 vCPUs (Intel Xeon)."]}}